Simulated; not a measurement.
{"material": "CuAuZn2", "space_group": "Fm-3m (225)", "method": "Plane-wave PAW DFT in our DFT code, on a perfect, fully ordered crystal, which may really be disordered, or stable only at another pressure or temperature. The main method, r²SCAN, relaxed it at 0 K within its space group, and searched its primitive cell for a lower electronic or magnetic state. Its Fermi surface is in r²SCAN, PBEsol, LAK (the meta-GGA of Lebeda, Aschebrock and Kümmel), HSE06 and r²SCAN with spin–orbit coupling, all from that structure and any moments, with no further search. Spin–orbit coupling is left out unless it's named. The interpolated bands were cut into sheets at a row of energies, for a thermal mean at 295 K, and Chambers's formula was summed over the electrons' semiclassical orbits on them, without magnetic breakdown. Except in any section on phonons, the scattering isn't calculated. Every state is assumed to have either the same mean free path λ or the same relaxation time, whose size then cancels from the weak-field Hall coefficient.", "definitions": "The Hall tensor R is that of E = (R B) × J, and is negative for electrons. Its mean is a third of its trace. The Hall density is 1/|eR|, from that mean, and counts the carriers only for a single round pocket. ρλ is the resistivity times an equal path, and its mean is that of the mean conductivity. The Hall mobility is the size of the mean R over the mean resistivity, so in an anisotropic metal it mixes directions. It's left out where the anisotropy is extreme, or puts it above the mobility for every choice of axes. The ballistic conductance is per area of the named plane. x lies along a, y in the plane of a and b, and z at right angles to both.", "tests": "Our tests, as shares of a Hall tensor's largest component (or of 0.5e-10 m³/C, if that is more), for assumed scattering: in the main method, finer meshes and sheets moved about 4,000 metals' tensors at 0 K by a median 0.3%, about one in 100 by over 10%, and the worst by 56%. Our own sum over the triangles stands in for the orbits where the usual sheets failed, where ρλ differs over tenfold between directions, or where the tensors at 0 and 295 K lie very far apart. In PBEsol, VASP with BoltzTraP2 repeated 131 cells of up to 8 atoms within a median 2.5% for equal paths and 5% for equal times, though a tenth were over about 20% off, and the worst 73%. The finer settings moved the mean transverse magnetoresistance at 100 T nm by a median 0.3% of itself and up to 20%, where it's over 0.001%. HSE06's k-mesh is twice as coarse as the others', and neither it nor the phonons' meshes were tested.", "lab_check": "Our Hall coefficients missed their lab check, which was fixed beforehand for equal paths. In 15 nonmagnetic compounds at room temperature, two of them silicides and none an aluminide, the main method's differed from the measured ones by a median 59%, with one sign wrong, and 5 of 14 elements' signs were wrong too. For equal times the compounds' differed by 57%, with no sign wrong. With the phonons' own scattering they differed by 39%, with no sign wrong, in the 14 that gave a value. Most of the measurements are of films or were read off figures, and three doubtful ones were left out. Other studies of three of our worst misses, which we looked for only afterwards, differ from those used by up to tenfold and lie nearer to ours, so these figures may overstate our errors up to twofold.", "doubts": ["Some of these results are doubtful; see the notes after them."], "with_the_phonons'_scattering": {"method": "The linearised Boltzmann equation was solved at 295 K, at each functional's own 0 K lattice and without spin–orbit coupling, with harmonic phonons and their couplings from density-functional perturbation theory. It leaves out thermal expansion, anharmonicity, defects and all other scattering. The mean free path is ρλ over the resistivity, averaged over three axes.", "no_result": {"r²SCAN": "Its harmonic phonons have imaginary modes, of up to 3.1i meV, beside which the scattering has no converged value.", "PBEsol": "Its harmonic phonons have imaginary modes, of up to 3.6i meV, beside which the scattering has no converged value.", "RPBE": "Its harmonic phonons have imaginary modes, of up to 3.2i meV, beside which the scattering has no converged value."}}, "Hall_coefficient_at_295_K_for_assumed_scattering_1e-10_m3_C": {"r²SCAN": {"equal_mean_free_paths": 0.498, "equal_relaxation_times": 0.411}, "PBEsol": {"equal_mean_free_paths": 0.486, "equal_relaxation_times": 0.417}, "LAK": {"equal_mean_free_paths": 0.512, "equal_relaxation_times": 0.426}, "HSE06": {"equal_mean_free_paths": 0.511, "equal_relaxation_times": 0.407}, "r²SCAN with spin–orbit coupling": {"equal_mean_free_paths": 0.5, "equal_relaxation_times": 0.373}}, "its_mean_for_equal_paths": {"sign": "All 5 methods with a value have it positive, though they share that assumption.", "range_across_methods_1e-10_m3_C": 0.026, "as_percent_of_their_mean_size": 5.2}, "from_that_mean": {"r²SCAN": {"sign": "as of holes", "Hall_density_1e22_per_cm3": 12.5, "Hall_density_per_atom": 1.77, "Hall_mobility_for_each_nm_of_path_cm2_V_s": 0.619}, "PBEsol": {"sign": "as of holes", "Hall_density_1e22_per_cm3": 12.8, "Hall_density_per_atom": 1.82, "Hall_mobility_for_each_nm_of_path_cm2_V_s": 0.607}, "LAK": {"sign": "as of holes", "Hall_density_1e22_per_cm3": 12.2, "Hall_density_per_atom": 1.72, "Hall_mobility_for_each_nm_of_path_cm2_V_s": 0.632}, "HSE06": {"sign": "as of holes", "Hall_density_1e22_per_cm3": 12.2, "Hall_density_per_atom": 1.73, "Hall_mobility_for_each_nm_of_path_cm2_V_s": 0.634}, "r²SCAN with spin–orbit coupling": {"sign": "as of holes", "Hall_density_1e22_per_cm3": 12.5, "Hall_density_per_atom": 1.77, "Hall_mobility_for_each_nm_of_path_cm2_V_s": 0.607}}, "by_band_in_r²SCAN_for_equal_paths": {"about": "The bands near the Fermi level, upwards in energy, but for those with next to no part. Two that a screw axis sticks together on a face of the zone count as one.", "bands": [{"percent_of_the_conductivity": 14.0, "part_of_the_mean_Hall_coefficient_1e-10_m3_C": 0.396}, {"percent_of_the_conductivity": 43.1, "part_of_the_mean_Hall_coefficient_1e-10_m3_C": 0.32}, {"percent_of_the_conductivity": 42.9, "part_of_the_mean_Hall_coefficient_1e-10_m3_C": -0.219}]}, "magnetoresistance": {"about": "The rise of the resistivity in a field, in % and to no finer than 0.001, for equal paths. It depends only on the field times the path. A mean is over fields and currents along x, y and z. These values have no lab check.", "transverse_mean": {"r²SCAN": {"100 T nm": 0.5, "1000 T nm": 18.0}, "PBEsol": {"100 T nm": 0.52, "1000 T nm": 18.0}, "LAK": {"100 T nm": 0.47, "1000 T nm": 17.0}, "HSE06": {"100 T nm": 0.5, "1000 T nm": 18.0}, "r²SCAN with spin–orbit coupling": {"100 T nm": 0.38, "1000 T nm": 16.0}}, "longitudinal_mean": {"r²SCAN": {"100 T nm": 0.22, "1000 T nm": 8.6}, "PBEsol": {"100 T nm": 0.24, "1000 T nm": 8.9}, "LAK": {"100 T nm": 0.2, "1000 T nm": 8.3}, "HSE06": {"100 T nm": 0.21, "1000 T nm": 8.4}, "r²SCAN with spin–orbit coupling": {"100 T nm": 0.19, "1000 T nm": 8.8}}}, "Fermi_surface": {"r²SCAN": {"rho_lambda_1e-16_ohm_m2": 8.04, "mean_speed_1e5_m_s": 14.5, "ballistic_conductance_1e15_S_m2": {"(001)": 0.935, "(110)": 0.916, "(111)": 0.953}}, "PBEsol": {"rho_lambda_1e-16_ohm_m2": 8.0, "mean_speed_1e5_m_s": 13.8, "ballistic_conductance_1e15_S_m2": {"(001)": 0.94, "(110)": 0.92, "(111)": 0.957}}, "LAK": {"rho_lambda_1e-16_ohm_m2": 8.09, "mean_speed_1e5_m_s": 14.5, "ballistic_conductance_1e15_S_m2": {"(001)": 0.928, "(110)": 0.911, "(111)": 0.946}}, "HSE06": {"rho_lambda_1e-16_ohm_m2": 8.05, "mean_speed_1e5_m_s": 16.4, "ballistic_conductance_1e15_S_m2": {"(001)": 0.932, "(110)": 0.913, "(111)": 0.952}}, "r²SCAN with spin–orbit coupling": {"rho_lambda_1e-16_ohm_m2": 8.23, "mean_speed_1e5_m_s": 14.0, "ballistic_conductance_1e15_S_m2": {"(001)": 0.909, "(110)": 0.897, "(111)": 0.93}}}, "at_0_K": {"Hall_coefficient_1e-10_m3_C": {"r²SCAN": {"equal_mean_free_paths": 0.498, "equal_relaxation_times": 0.411}}, "largest_change_of_a_component_with_finer_meshes_and_sheets_in_r²SCAN": {"equal_mean_free_paths": {"1e-10_m3_C": 0.0, "percent_of_the_largest_component": 0.1}, "equal_relaxation_times": {"1e-10_m3_C": 0.001, "percent_of_the_largest_component": 0.2}}}, "copper_calculated_likewise": {"Hall_coefficient_at_295_K_1e-10_m3_C": {"with_the_phonons'_scattering": {"r²SCAN": -0.399, "PBEsol": -0.389, "RPBE": -0.477}, "equal_mean_free_paths": {"r²SCAN": -0.357, "PBEsol": -0.358, "LAK": -0.35, "HSE06": -0.375}, "equal_relaxation_times": {"r²SCAN": -0.452, "PBEsol": -0.453, "LAK": -0.444, "HSE06": -0.472}}, "transverse_magnetoresistance_at_100_T_nm_percent": {"r²SCAN": 0.027, "PBEsol": 0.027, "LAK": 0.027, "HSE06": 0.028}}, "structure_in_r²SCAN": {"conventional_cell": {"lengths_A": [6.0933, 6.0933, 6.0933], "angles_deg": [90.0, 90.0, 90.0]}, "primitive_vectors_A": [[0.0, 3.0467, 3.0467], [3.0467, 0.0, 3.0467], [3.0467, 3.0467, 0.0]], "fractional_sites": [["Cu", 0.0, 0.0, 0.0], ["Au", 0.5, 0.5, 0.5], ["Zn", 0.25, 0.25, 0.25], ["Zn", 0.75, 0.75, 0.75]]}, "notes_on_the_results": {"doubts": ["In HSE06 the program warned of a possible lower state, with a gap or unpaired spins, though true metals can get that warning too. None was searched for.", "Its lattice has imaginary harmonic phonons at 295 K in r²SCAN, PBEsol and RPBE, of up to 3.6i meV. Whether the real crystal keeps this structure wasn't calculated. In r²SCAN, PBEsol and RPBE the program warned that its phonons hadn't converged with their meshes."]}, "run_times": ["r²SCAN relaxation of the crystal, with a search for lower electronic states, in our DFT code (4 atoms): 37 s on 32 vCPUs (AMD EPYC 9755).", "r²SCAN Fermi sheets at 295 K, with their orbits in a magnetic field, in our DFT code (4 atoms): 94 s on 16 vCPUs (AMD EPYC).", "r²SCAN Fermi sheets at 0 K, with their orbits in a magnetic field, in our DFT code, 2 runs (4 atoms): 9 to 15 s each on 16 vCPUs (AMD EPYC).", "PBEsol Fermi sheets at 295 K, with their orbits in a magnetic field, in our DFT code (4 atoms): 45 s on 16 vCPUs (AMD EPYC).", "LAK Fermi sheets at 295 K, with their orbits in a magnetic field, in our DFT code (4 atoms): 39 s on 16 vCPUs (AMD EPYC).", "HSE06 Fermi sheets at 295 K, with their orbits in a magnetic field, in our DFT code (4 atoms): 89 s on 16 vCPUs (AMD EPYC).", "r²SCAN with spin–orbit coupling Fermi sheets at 295 K, with their orbits in a magnetic field, in our DFT code (4 atoms): 85 s on 16 vCPUs (Intel Xeon).", "r²SCAN phonons and their Hall coefficient, in our DFT code (4 atoms): 539 s on 32 vCPUs (Intel Xeon).", "PBEsol relaxation of the crystal, with a search for lower electronic states, in our DFT code (4 atoms): 14 s on 32 vCPUs (AMD EPYC).", "PBEsol phonons and their Hall coefficient, in our DFT code (4 atoms): 1,438 s on 32 vCPUs (Intel Xeon).", "RPBE relaxation of the crystal, with a search for lower electronic states, in our DFT code (4 atoms): 18 s on 32 vCPUs (AMD EPYC).", "RPBE phonons and their Hall coefficient, in our DFT code (4 atoms): 1,037 s on 32 vCPUs (AMD EPYC 9755)."]}